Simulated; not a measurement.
{"formula": "Ra3CoTa2O9", "space_group": "P-3m1", "property": "electric field gradients and quadrupole couplings", "method": {"name": "r²SCAN+U (U = 2.3 eV on Co)", "program": "dft", "known_error": "In our tests on 74 crystals, none a known magnet or with a U, 83 quadrupole couplings lay typically 10% from the measured ones, but small ones can be far off, and in four salts with nearly degenerate d orbitals Fe's Mössbauer splittings were mostly 1.6 to 3 times too large."}, "notes": ["The gradients are for atoms at rest. Vzz is the tensor's principal value of largest size. A coupling is the size of eQVzz/h, for the isotope's tabulated quadrupole moment Q (Stone, IAEA, INDC(NDS)-0833, 2021). A site's number counts its element's sites in the structure's order.", "Spin–orbit coupling is left out, which can move the gradients at and beside Ta. In our tests it moved some heavy elements' by next to nothing, and Bi's in Bi₂Se₃ by over half.", "We haven't compared a gradient at Ra1 and Ra2 with measurement, so the known error doesn't cover it.", "The gradients are those of the magnetic state, whose order, uneven filling of the orbitals or slight distortion can give a site a gradient or an asymmetry that the structure's symmetry forbids. Where it makes a site's atoms differ, the largest is given. An NQR line leaves out the hyperfine field of that order, which would split it.", "The remaining notes are on the crystal's structure and ground state.", "Nearly all the compounds of Ra from which the hull is built are copies of like elements' compounds, so a missing competing phase is likelier than usual.", "In our tests on oxides, the gap in r²SCAN with a U missed measured ones by 0.5 eV on average, and was about as often too wide as too narrow.", "r²SCAN+U can choose the wrong magnetic order, or give one to a crystal that really has none."], "caution": "The crystal's structure or ground state is in some doubt; see the notes after the results.", "structure": {"cell": {"a": 5.859, "c": 7.212}, "sites": [["Ra", "1a", 0, 0, 0], ["Ra", "2d", "1/3", "2/3", 0.338], ["Co", "1b", 0, 0, 0.5], ["Ta", "2d", "1/3", "2/3", 0.8256], ["O", "3e", 0.5, 0, 0], ["O", "6i", 0.1741, 0.8259, 0.6783]], "relaxed_in": "r²SCAN+U (U = 2.3 eV on Co)", "starting_structure": "a guess, made by putting other elements into another crystal's structure, with its cell estimated from like compounds, by learned potentials and a fit to DFT's volumes"}, "values": {"sites": {"Ra1": {"Vzz_1e21_V_per_m2": -0.049, "asymmetry": 0.04}, "Ra2": {"Vzz_1e21_V_per_m2": 1.36, "asymmetry": 0.0}, "Co": {"Vzz_1e21_V_per_m2": 9.29, "asymmetry": 0.0, "Vzz_axis": "along c", "isotope": "59Co", "quadrupole_coupling_size_MHz": 94.3, "highest_NQR_line_MHz": 20.2}, "Ta": {"Vzz_1e21_V_per_m2": 2.92, "asymmetry": 0.01, "isotope": "181Ta", "quadrupole_coupling_size_MHz": 224, "highest_NQR_line_MHz": 48.0}, "O1": {"Vzz_1e21_V_per_m2": 3.09, "asymmetry": 0.07, "isotope": "17O", "quadrupole_coupling_size_MHz": 1.91, "highest_NQR_line_MHz": 0.574}, "O2": {"Vzz_1e21_V_per_m2": 2.5, "asymmetry": 0.13, "isotope": "17O", "quadrupole_coupling_size_MHz": 1.55, "highest_NQR_line_MHz": 0.462}}}, "ground_state": {"method": "r²SCAN+U", "program": "dft", "energy_above_hull_meV_per_atom": 0, "magnetic_order": "antiferromagnetic", "kind_of_order_is_decided_in_this_method": false}, "notes_on_the_results": {"notes": ["By Löwdin's projections, Co's d orbitals hold 7.19 electrons, and dxy + dx²−y² − (dxz + dyz)/2 − dz² is +0.37, with z along the axis of Vzz. These counts move charge from anions to cations, so they compare only between sites with like neighbours, and to about 0.03 electron. A positive imbalance makes Vzz more positive, but uneven p orbitals, which aren't counted, often outweigh it.", "The remaining notes are on the crystal's structure and ground state.", "The magnetic order is undecided, since the lowest states are too close to rank with confidence.", "The gap depends on the order: in r²SCAN+U and on the same k-points, another state, with a net moment of 3.0 μB per formula unit, has a gap that is 0.28 eV narrower.", "The electrons with a U may settle in several states, and this is the lowest that a search found in this cell."]}, "run_times": {"this_property": ["r²SCAN+U single point with electric field gradients (30 atoms, 120 k-points, spin-polarised): 55 s on 16 vCPUs (Intel Xeon).", "r²SCAN+U single point (30 atoms, 120 k-points, spin-polarised): 58 s on 16 vCPUs (Intel Xeon).", "Together these used 30 vCPU-minutes."]}}